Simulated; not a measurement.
{"formula": "NaCl3", "space_group": "Pnma", "property": "band gap under pressure", "method": {"name": "r²SCAN, from cells of slightly less and more volume with the shape and atoms relaxed, at 0 K", "program": "dft", "known_error": "In our tests of r²SCAN on nine mostly stiff crystals without moments, the gap's dE/d ln V was on average 1.0 eV from the measured one and its dE/dP 7 meV per GPa, though a soft crystal's error per GPa can be many times that."}, "notes": ["The remaining notes are on the crystal's structure and ground state.", "DFT overbinds the Cl₃⁻ ion. In our test of the free ion, Cl⁻ and Cl₂ bind by 1.07 eV in CCSD(T), but by 1.50 in r²SCAN and 1.29 in HSE06. So a crystal that holds it can seem more stable than it is, by about that difference for each ion. In our tests on three salts of Br₃⁻ and I₃⁻, which are measured from the solid halogens, r²SCAN and HSE06 differed by under 0.1 eV, against 0.6 to 0.7 for those of F₃⁻.", "The gap of a halide in r²SCAN is typically 25 to 35% too narrow, by our tests."], "caution": "Some of these results are doubtful; see the notes after them.", "structure": {"cell": {"a": 8.424, "b": 5.596, "c": 8.096}, "sites": [["Na", "4c", 0.1832, 0.25, 0.0594], ["Cl", "4c", 0.1219, 0.25, 0.552], ["Cl", "4c", 0.3592, 0.25, 0.363], ["Cl", "4c", 0.417, 0.25, 0.7919]], "relaxed_in": "r²SCAN", "starting_structure": "a calculated one from the Open Quantum Materials Database"}, "values": {"gap_slope_with_pressure_meV_per_GPa": 14.0, "gap_slope_with_log_volume_eV": -0.22, "least_direct_gap_slope_with_log_volume_eV": -0.17, "hydrostatic_bulk_modulus_GPa": 15.4}, "ground_state": {"method": "r²SCAN", "program": "dft", "energy_above_hull_meV_per_atom": 72, "band_gap_eV": 2.93, "magnetic_order": "none"}, "notes_on_the_results": {"notes": ["With 2% less and more volume (steps of 0.02 in ln V), and the shape and atoms relaxed, the pressure changes by +0.33 and −0.28 GPa, which is a bulk modulus of 15.4 GPa. Each 1% of volume changes a by −0.03%, b by 0.73% and c by 0.31%.", "The r²SCAN gap changes by +3 meV when squeezed and by −5 meV when stretched, so dE/d ln V is −0.22 eV and dE/dP is 14.0 meV per GPa.", "The least direct gap changes by +3 meV when squeezed and by −4 meV when stretched, so its dE/d ln V is −0.17 eV and its dE/dP is 11.4 meV per GPa.", "Its elastic constants didn't settle whether the structure is mechanically stable, and these results are for it with its symmetry kept.", "A slope of under 1 eV in the volume is within the method's error, so even its sign is unsure.", "The remaining notes are on the crystal's structure and ground state.", "Another structure of this formula, one from OQMD in space group R-3m, lies 13 meV per atom below the crystal."]}, "run_times": {"this_property": ["r²SCAN relaxation in a fixed cell, 8 runs (16 atoms, 120 k-points): from 7 s (1 step) to 17 s (7 steps) on 16 vCPUs (AMD EPYC), summing to 1.9 min.", "r²SCAN single point with band energies, 3 runs (16 atoms, 24 k-points): from 4 s (bands at 46 k-points) to 8 s (bands at 47 k-points) on 16 vCPUs (AMD EPYC), summing to 20 s.", "Together these used 36 vCPU-minutes."]}}